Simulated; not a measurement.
{"material": "amorphous SiO₂/largely crystalline HfO₂ with an oxide layer of 75% Y and 25% W", "family": "dipole layers between amorphous silica and largely crystalline hafnia", "design": {"dopant": "Y", "codopant": "W", "share": 25}, "added_cations_1e14_per_cm2": {"W": 1.81, "Y": 5.44}, "method": "Learned potentials made this structure. NEP89 quenched the two films, and PET-MAD relaxed them, and then, with every mass set to 25 u, melted the middle of the stack at 5000 K, held it at 3200 K for 4.5 ps, cooled it to 1400 K in 9 ps and then to 100 K, and relaxed it. r²SCAN at 500 eV (PAW, Γ point, dipole correction) then relaxed it for up to 12 steps, towards 0.12 eV/Å. Atoms tagged 0 stayed where the potentials put them, and those tagged 2 moved as one body. The undoped stacks' and crystalline oxides' values were calculated beforehand in the DFT code, with the same PAW files. A threshold shift is the vacuum step of a blank, which is the same stack with a layer of HfO₂, less this stack's.", "check_against_measurements": "This method missed its check: for six elements, differences between mean shifts were 0.32 V off, where 0.25 was allowed and predicting no change gives 0.44. That supports a large change's direction, and not its size. The other quantities are unchecked. No measured shift was compared for W. Measured with Y alone, in other stacks: −0.14 V for 0.1 nm of its oxide, and −0.22 V for 0.7 nm (Zheng et al., IEEE Transactions on Electron Devices, 2022).", "limits": "There is no silicon channel, gate metal or fixed charge, and the layer was put at the interface by hand. The potentials have no explicit long-range electrostatics. PET-MAD's energies favour large dipoles more than r²SCAN's do, so it probably exaggerates differences between layers. The slab's free faces can set its gap. The melt's height is fixed by an assumed volume for each oxide, which the added thickness mostly repeats.", "note": "This is one small glass. Its step scatters from glass to glass by 0.6 to 1.2 V, depending on the layer, so only the mean of many is a prediction. A state's shares are as the DFT code divides it among the atoms, and another division would give other shares.", "zero_of_the_shifts": "The blank only adds HfO₂ to HfO₂, which should shift nothing, yet its vacuum step lies 0.26 ± 0.05 V from that of the stack with no layer, for an unknown cause. So the zero of these shifts is unsure by about that much, and those from the blank were mostly more negative than the measured ones.", "threshold_shift_of_all_cells_V": {"mean": -0.401, "standard_error": 0.072, "cells": 128, "mean_from_the_stack_with_no_layer": -0.137}, "r2SCAN": {"vacuum_step_hafnia_less_silica_eV": -1.606, "slab_gap_eV": 3.153, "highest_filled_state_shares": {"O": 0.95, "Si": 0.04, "Hf": 0.0, "Y": 0.01, "W": 0.0}, "lowest_empty_state_shares": {"O": 0.37, "Si": 0.0, "Hf": 0.02, "Y": 0.05, "W": 0.56}, "threshold_shift_V": 0.655, "largest_force_left_eV_per_angstrom": 0.845, "dopants": {"W": {"effective_coordination_number": 4.35, "oxygen_bond_angstrom": 1.816, "share_of_its_oxygens_on_Si": 0.0, "share_of_its_oxygens_on_Hf": 0.22}, "Y": {"effective_coordination_number": 5.35, "oxygen_bond_angstrom": 2.269, "share_of_its_oxygens_on_Si": 0.29, "share_of_its_oxygens_on_Hf": 0.46}}, "Si_O_Si_bridges": 45, "oxygens_on_one_Si": 6, "O_O_bonds": 0}, "structure_from_the_learned_potentials": {"cell_angstrom": [10.5, 10.5, 30.0], "elements": "O O O O Si O O Si O O O Si O O Si O O Si O O O O O O O O O O Si O Si O Si O O Si O Si O O O O Si O Si O O Si O O Si Si Si O O Si O O O O O Si Si O Si Si O Si Si Si O O O O O O O O O O Hf Hf Hf Hf Hf O Hf O O Hf Hf O O O O O O O O Hf O O O Hf Hf O Hf O O Hf Hf O Hf O O Hf O O O O O O Hf O O Hf Hf Hf O O Hf Hf Hf O Hf O O O O O O O O O O O O Y W O Y O Y Y Y O O O O O O O O O W O Y", "tags": "01000010101100001000110010110110011101110110101010101000111111100011011021212121222121112212122222112212122111122221211112211211211122221111122111111111111111111111111", "positions_angstrom": [[1.927, 1.31, 7.875], [8.654, 8.24, 12.6], [3.949, 4.829, 6.104], [0.362, 1.265, 5.754], [1.901, 1.433, 6.242], [4.692, 8.739, 5.62], [6.663, 6.247, 12.527], [2.369, 4.428, 6.234], [1.187, 1.376, 12.496], [0.579, 6.617, 7.678], [0.535, 6.289, 12.542], [5.954, 5.097, 13.55], [9.398, 4.539, 7.455], [5.057, 4.369, 8.305], [8.849, 8.543, 6.3], [2.846, 0.21, 5.728], [0.922, 9.305, 12.183], [0.757, 1.27, 8.992], [10.086, 7.746, 5.579], [2.122, 8.178, 6.099], [9.249, 0.298, 12.567], [8.85, 5.284, 11.723], [7.41, 8.107, 5.667], [7.438, 3.297, 8.68], [5.268, 2.742, 10.278], [5.612, 6.641, 6.914], [4.828, 7.869, 9.734], [2.386, 8.239, 10.294], [5.364, 5.053, 6.874], [0.557, 3.857, 12.086], [4.621, 2.724, 11.763], [6.166, 9.104, 7.738], [8.04, 3.655, 7.203], [3.038, 3.116, 11.713], [0.16, 5.174, 9.819], [8.854, 8.244, 9.498], [9.86, 1.13, 8.187], [0.32, 0.091, 12.976], [4.751, 1.178, 12.175], [0.991, 2.45, 10.041], [2.357, 2.89, 5.681], [8.376, 9.598, 10.273], [7.477, 5.973, 11.133], [6.804, 4.389, 6.393], [1.482, 2.652, 11.576], [1.598, 4.3, 7.69], [4.248, 9.096, 11.971], [5.981, 8.136, 6.43], [6.726, 10.071, 12.207], [1.528, 5.65, 5.479], [5.264, 10.292, 11.546], [9.491, 1.085, 6.6], [6.08, 3.804, 9.405], [8.904, 10.156, 6.148], [3.611, 9.394, 7.926], [0.962, 7.053, 6.161], [5.462, 3.699, 12.757], [10.351, 7.997, 10.052], [7.868, 7.068, 10.029], [0.924, 10.393, 9.82], [6.515, 4.967, 10.388], [8.26, 9.621, 11.929], [3.782, 7.821, 11.009], [8.875, 8.168, 7.874], [4.966, 9.235, 8.817], [0.256, 5.11, 8.193], [3.592, 6.508, 11.862], [10.488, 5.246, 11.45], [3.306, 9.262, 6.327], [1.016, 8.978, 10.586], [5.267, 10.396, 9.906], [8.444, 2.309, 6.38], [2.555, 6.602, 24.458], [2.626, 2.881, 20.325], [2.551, 1.353, 24.461], [5.896, 0.176, 20.914], [6.053, 9.042, 24.517], [4.205, 5.442, 18.759], [4.3, 1.392, 22.507], [7.694, 9.917, 19.401], [9.554, 5.231, 22.987], [4.303, 2.646, 24.091], [0.804, 7.894, 24.089], [9.098, 3.263, 18.132], [7.802, 7.895, 24.088], [0.89, 0.488, 18.843], [0.608, 6.709, 20.315], [0.633, 3.321, 18.741], [7.802, 1.395, 22.506], [0.804, 2.644, 24.09], [0.633, 1.852, 20.33], [2.554, 9.043, 24.521], [9.226, 7.6, 19.687], [0.805, 4.116, 22.701], [0.799, 1.394, 22.505], [2.554, 3.794, 24.518], [9.552, 6.599, 24.459], [7.8, 6.645, 22.504], [2.33, 9.067, 17.18], [2.533, 9.721, 19.038], [6.052, 6.602, 24.459], [9.554, 3.79, 24.512], [2.577, 0.327, 20.877], [2.556, 10.481, 22.992], [9.686, 9.531, 19.153], [6.053, 1.353, 24.461], [6.053, 5.231, 22.988], [4.986, 9.322, 14.782], [1.196, 6.131, 18.368], [7.837, 6.15, 20.238], [4.251, 1.596, 20.44], [7.803, 9.368, 22.701], [6.053, 10.482, 22.991], [9.554, 9.039, 24.512], [6.054, 3.793, 24.516], [7.794, 1.309, 20.297], [4.301, 6.643, 22.502], [7.465, 7.869, 15.114], [9.031, 1.201, 18.427], [4.283, 0.335, 18.839], [7.885, 4.902, 18.715], [4.303, 4.116, 22.702], [4.303, 7.893, 24.089], [9.662, 0.254, 20.887], [10.092, 6.457, 15.67], [7.804, 2.646, 24.09], [5.772, 9.362, 19.291], [0.837, 7.456, 16.699], [4.303, 9.366, 22.702], [2.46, 5.663, 20.724], [2.376, 4.373, 18.901], [4.491, 6.529, 20.367], [9.555, 10.481, 22.989], [0.807, 9.367, 22.702], [2.554, 5.231, 22.989], [7.803, 4.118, 22.7], [6.038, 5.285, 20.911], [3.92, 8.366, 19.75], [6.02, 2.473, 19.79], [9.655, 5.424, 20.902], [9.222, 2.757, 20.336], [9.554, 1.349, 24.462], [0.802, 6.642, 22.504], [9.602, 2.706, 16.201], [7.317, 2.86, 17.279], [2.528, 3.874, 14.933], [6.11, 9.117, 17.311], [2.8, 9.752, 15.129], [3.387, 2.541, 15.719], [6.305, 7.516, 19.847], [8.903, 6.535, 13.88], [3.631, 1.302, 14.471], [5.66, 3.866, 18.035], [2.637, 5.932, 13.696], [0.084, 0.797, 16.589], [7.488, 0.306, 15.318], [2.091, 7.561, 15.097], [4.728, 5.689, 14.348], [10.109, 9.063, 17.23], [7.311, 4.658, 14.386], [3.462, 3.253, 17.661], [2.214, 1.269, 16.489], [0.627, 10.388, 14.557], [1.021, 8.601, 19.877], [6.558, 9.289, 15.578], [5.206, 2.923, 15.875], [7.484, 2.606, 15.243]]}, "structure_after_r2SCAN": {"cell_angstrom": [10.5, 10.5, 30.0], "elements": "O O O O Si O O Si O O O Si O O Si O O Si O O O O O O O O O O Si O Si O Si O O Si O Si O O O O Si O Si O O Si O O Si Si Si O O Si O O O O O Si Si O Si Si O Si Si Si O O O O O O O O O O Hf Hf Hf Hf Hf O Hf O O Hf Hf O O O O O O O O Hf O O O Hf Hf O Hf O O Hf Hf O Hf O O Hf O O O O O O Hf O O Hf Hf Hf O O Hf Hf Hf O Hf O O O O O O O O O O O O Y W O Y O Y Y Y O O O O O O O O O W O Y", "tags": "01000010101100001000110010110110011101110110101010101000111111100011011021212121222121112212122222112212122111122221211112211211211122221111122111111111111111111111111", "positions_angstrom": [[1.927, 1.31, 7.875], [8.502, 8.394, 12.526], [3.949, 4.829, 6.104], [0.362, 1.265, 5.754], [1.901, 1.433, 6.242], [4.692, 8.739, 5.62], [6.546, 6.354, 12.438], [2.369, 4.428, 6.234], [1.22, 1.427, 12.444], [0.579, 6.617, 7.678], [0.542, 6.342, 12.457], [5.792, 5.254, 13.489], [9.398, 4.539, 7.455], [5.057, 4.369, 8.305], [8.849, 8.543, 6.3], [2.846, 0.21, 5.728], [0.887, 9.361, 12.172], [0.757, 1.27, 8.992], [10.086, 7.746, 5.579], [2.122, 8.178, 6.099], [9.206, 0.42, 12.314], [8.784, 5.427, 11.712], [7.41, 8.107, 5.667], [7.438, 3.297, 8.68], [5.228, 2.762, 10.307], [5.612, 6.641, 6.914], [4.82, 7.88, 9.722], [2.314, 8.222, 10.246], [5.364, 5.053, 6.874], [0.364, 3.851, 12.05], [4.498, 2.821, 11.752], [6.166, 9.104, 7.738], [8.04, 3.655, 7.203], [2.932, 3.266, 11.663], [0.112, 5.199, 9.808], [8.774, 8.275, 9.476], [9.86, 1.13, 8.187], [0.226, 0.189, 12.838], [4.501, 1.245, 12.162], [0.963, 2.486, 9.996], [2.357, 2.89, 5.681], [8.222, 9.645, 10.159], [7.393, 6.028, 11.078], [6.804, 4.389, 6.393], [1.397, 2.742, 11.533], [1.598, 4.3, 7.69], [4.148, 9.172, 11.864], [5.981, 8.136, 6.43], [6.624, 10.274, 12.135], [1.528, 5.65, 5.479], [5.135, 10.404, 11.494], [9.491, 1.085, 6.6], [6.069, 3.782, 9.401], [8.904, 10.156, 6.148], [3.611, 9.394, 7.926], [0.962, 7.053, 6.161], [5.294, 3.796, 12.785], [10.249, 8.054, 10.094], [7.766, 7.102, 9.958], [0.914, 10.41, 9.832], [6.498, 4.938, 10.39], [8.138, 9.757, 11.804], [3.729, 7.855, 10.948], [8.875, 8.168, 7.874], [4.966, 9.235, 8.817], [0.256, 5.11, 8.193], [3.571, 6.542, 11.793], [10.415, 5.295, 11.431], [3.306, 9.262, 6.327], [0.968, 8.987, 10.579], [5.203, 10.457, 9.858], [8.444, 2.309, 6.38], [2.162, 7.096, 24.081], [2.096, 3.373, 20.157], [2.157, 1.847, 24.084], [5.556, 0.648, 20.527], [5.659, 9.536, 24.139], [3.77, 5.94, 18.424], [3.906, 1.886, 22.129], [7.318, 10.53, 18.812], [9.16, 5.725, 22.609], [3.91, 3.14, 23.713], [0.411, 8.388, 23.711], [8.772, 3.818, 17.858], [7.408, 8.389, 23.711], [0.694, 0.978, 18.484], [0.226, 7.238, 19.976], [0.279, 3.859, 18.374], [7.409, 1.889, 22.128], [0.41, 3.138, 23.712], [0.122, 2.31, 19.92], [2.16, 9.537, 24.143], [8.846, 8.14, 19.355], [0.411, 4.61, 22.323], [0.406, 1.888, 22.127], [2.16, 4.288, 24.141], [9.158, 7.093, 24.081], [7.407, 7.139, 22.126], [2.068, 9.576, 16.87], [2.216, 10.174, 18.745], [5.658, 7.096, 24.081], [9.16, 4.284, 24.134], [2.267, 0.74, 20.545], [2.162, 10.975, 22.614], [9.34, 10.064, 18.804], [5.659, 1.847, 24.084], [5.659, 5.725, 22.61], [4.751, 9.433, 14.368], [0.889, 6.635, 18.103], [7.488, 6.718, 19.904], [3.768, 2.117, 20.062], [7.409, 9.862, 22.323], [5.66, 10.976, 22.613], [9.16, 9.533, 24.134], [5.66, 4.287, 24.138], [7.318, 1.893, 19.789], [3.907, 7.137, 22.124], [7.255, 8.107, 15.004], [9.059, 1.705, 18.226], [3.938, 0.815, 18.473], [7.544, 5.489, 18.298], [3.909, 4.61, 22.324], [3.909, 8.387, 23.711], [9.23, 0.744, 20.528], [9.925, 6.804, 15.512], [7.41, 3.14, 23.712], [5.428, 9.871, 18.938], [0.621, 7.955, 16.429], [3.91, 9.86, 22.324], [2.084, 6.144, 20.414], [2.017, 4.838, 18.722], [4.116, 7.045, 20.023], [9.161, 10.975, 22.611], [0.413, 9.861, 22.325], [2.16, 5.725, 22.611], [7.409, 4.612, 22.322], [5.676, 5.763, 20.462], [3.586, 8.827, 19.401], [5.518, 3.072, 19.844], [9.271, 5.931, 20.521], [8.765, 3.314, 19.984], [9.16, 1.843, 24.084], [0.408, 7.136, 22.127], [9.005, 3.119, 15.976], [6.964, 2.915, 17.727], [2.536, 4.182, 14.885], [5.607, 9.37, 16.97], [2.675, 10.188, 14.913], [3.329, 2.969, 15.887], [5.953, 8.064, 19.605], [8.653, 6.689, 13.825], [4.183, 1.624, 14.998], [5.478, 4.492, 18.165], [2.536, 6.239, 13.653], [-0.22, 1.265, 16.297], [7.145, 0.565, 15.166], [1.958, 7.953, 14.926], [4.615, 5.956, 14.256], [9.834, 9.56, 16.92], [7.114, 4.813, 14.362], [3.24, 3.416, 17.815], [1.856, 1.814, 16.097], [0.423, 10.58, 14.439], [0.647, 9.108, 19.557], [6.243, 9.506, 15.3], [5.052, 3.786, 16.122], [6.868, 2.816, 15.384]]}, "run_times": ["melt and quench of 2 cells with the learned potential PET-MAD, 64 runs (167 atoms): 2,083 to 6,681 s each on 4 vCPUs (AMD EPYC, Intel Xeon).", "r²SCAN relaxation, 128 runs (167 atoms): 107 to 625 s each on 16 vCPUs (AMD EPYC, Intel Xeon).", "HSE06 single point, 4 runs (167 atoms): 434 to 575 s each on 16 vCPUs (AMD EPYC)."]}